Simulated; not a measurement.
{"what": "One Ar atom of 25 eV hits bare Ru(0001), after adding 15.9 O per nm², along the normal, as an ion from a plasma would", "aimed_at": "a point 0.1 Å from the highest atom, which is O", "series": "Other records change one of the energy, the projectile, the angle, the aim and the surface.", "method": "Born–Oppenheimer dynamics on r²SCAN forces from plane-wave PAW DFT in VASP, at a cutoff of 400 eV, with the PAW files Ru_sv_GW, O_GW_new and Ar_GW, the Γ point, Gaussian smearing of 0.2 eV and no dipole correction. Our script moved the atoms by velocity Verlet, with a varying time step. The slab was relaxed in r²SCAN, to forces of 0.02 eV/Å, and starts at rest, with no thermal or zero-point motion. The Ar arrives as a neutral atom with 25 eV far from the surface, and stands for an ion that has been neutralised on its way in. The atoms at the slab's back are on weak springs, with friction and a mass of at least 16 daltons, so that they take up the shock as a deep solid would. Atoms over 5.3 Å to the side of the first contact have a weaker friction, which takes up what would have spread sideways, unless the projectile has touched them or they're off their sites. Spin-polarised states are tried as atoms come loose, but only for H and for those with two or more unpaired electrons when free, and not always for fast ones, which can be taken out from 1 Å beyond a bond's length. If a trial's state is lower, and the atom or group that gains the moment is loose, that gets the difference back as motion, having been pulled back by too high a state. Otherwise the difference is lost. Whatever comes clear of the slab is taken out of the cell, and its energy is corrected for the rest of its way by calculating it and the slab apart. The run ends 60 fs after the last atom had 1 eV or was on its way out, or at a limit of time or steps. It goes on for up to 510 fs after the hardest collision while a halogen, or a projectile heavier than He, is driven in and most of the energy is potential, since it may then rebound. If a bond has changed, an atom other than H is over 2 Å from its place, or the slab has gained or lost an atom, it's then relaxed with its back held, which is a sudden quench.", "surface": "The slab was cut from the bulk crystal, with 5 atomic layers. The lowest 2 are held at the bulk's places. The modified layer is the lowest of 24,346 structures that a search on learned potentials tried, of which r²SCAN+rVV10 in our DFT code relaxed and ranked the best. It needn't be the form that a plasma leaves. For this impact it was repeated sideways, to 2.33 times the area. The cell is Ru₁₄₀O₂₈, over 176 Å², and 9.8 Å thick. Here only 28 atoms count as its back, and the rest are free.", "known_errors": "This is one trajectory, and no yield or mean. The first collision changes smoothly with the aim and the energy, but what leaves and what damage stays can change wholly with a shift of a few tenths of an Å, as a real surface's vibrations would bring. The surface is undamaged, where one under a plasma is soon disordered. The electrons stay in their ground state, so an ion's neutralisation energy and any heating of the electrons are left out. Along the part of its path that lies no more than 1 Å outside the slab, Lindhard and Scharff's formula puts the projectile's loss to them at 0.2 eV (under 1% of its energy), which is only a rough guide for so slow an atom. The usual cells' sizes and frictions were tested with the learned potential NEP89 and a ZBL repulsion, on 780 impacts of Ar at 25 to 75 eV on 13 surfaces, against cells of about 800 to 1,500 atoms, which for the amorphous ones were wider but no deeper. The projectile's fate was the same in 97%, and the energy that it kept differed by a mean 0.4% of the impact's. Where either cell lost an atom off its top, both lost as many in about 70%. The counts of broken bonds differed by 28% of their mean. This sort of impact hasn't been checked against measurements.", "doubts": ["Some of these results are doubtful; see the notes after them."], "depths": "Depths count down from the host's top, which is the highest atom of its own elements in the slab at rest, outside any loose molecule, and are negative above that. Bonds are judged by distance.", "first_atoms_near_the_line_of_flight_in_r²SCAN": [{"atom": "O", "depth_Å": -1.2, "off_the_line_by_Å": 0.1, "bonded_to": "3 Ru", "its_shortest_bond_Å": 1.97, "Bader_charge_e": -0.75}, {"atom": "Ru", "depth_Å": 0.0, "off_the_line_by_Å": 1.46, "bonded_to": "9 Ru and 3 O", "its_shortest_bond_Å": 1.97, "Bader_charge_e": 0.74}, {"atom": "Ru", "depth_Å": 0.0, "off_the_line_by_Å": 1.58, "bonded_to": "9 Ru and 3 O", "its_shortest_bond_Å": 1.97, "Bader_charge_e": 0.74}, {"atom": "Ru", "depth_Å": 0.0, "off_the_line_by_Å": 1.63, "bonded_to": "9 Ru and 3 O", "its_shortest_bond_Å": 1.97, "Bader_charge_e": 0.74}], "outcome_in_r²SCAN": "The Ar is reflected, and keeps 6.00 eV (24.0% of its energy). Nothing else leaves within 702 fs. No bond is left broken or new.", "the_trajectory_in_r²SCAN": {"fs": 702, "steps": 291, "the_projectile's_greatest_depth_Å": -1.86, "its_closest_approaches_Å": {"O": 1.47, "Ru": 2.46}, "what_came_clear": [{"what": "Ar", "through": "the top", "clear_after_fs": 99, "kinetic_energy_far_away_eV": 6.0, "degrees_from_the_normal": 2, "turned_by_degrees": 178, "cost_of_the_rest_of_its_way_when_taken_out_eV": 0.03}], "greatest_kinetic_energy_of_one_of_the_slab's_atoms_eV": {"Ru": {"in_the_trajectory": 6.48, "from_a_head-on_collision_of_two_free_atoms": 20.3}, "O": {"in_the_trajectory": 10.31, "from_a_head-on_collision_of_two_free_atoms": 20.42}}, "where_the_energy_is_at_the_end_eV": {"the_motion_of_all_that_left": 6.0, "the_motion_of_all_that_stayed": 3.03, "potential_energy": 4.78, "taken_up_by_friction": 11.09, "lost_by_the_total's_error": 0.09}, "some_steps": {"columns": ["fs", "the projectile's depth, Å", "its kinetic energy, eV", "its nearest atom, Å", "the slab's kinetic energy, eV", "the potential energy, eV"], "rows": [[1.2, -4.52, 25.01, "O 3.32", 0.0, -0.02], [7.1, -3.87, 24.89, "O 2.67", 0.0, 0.1], [13.0, -3.23, 23.41, "O 2.05", 0.05, 1.51], [20.4, -2.51, 14.22, "O 1.52", 1.9, 8.86], [26.1, -2.13, 5.22, "O 1.52", 6.25, 13.5], [37.9, -1.87, 0.09, "O 2.45", 15.04, 9.7], [72.5, -2.5, 4.64, "O 2.02", 4.57, 15.78], [84.9, -3.14, 5.98, "O 2.89", 7.11, 11.83], [96.9, -3.79, 6.04, "O 3.66", 7.2, 11.63], [138.6, null, null, null, 6.13, 12.19], [674.5, null, null, null, 3.46, 4.72]]}}, "the_hardest_collision": {"about": "The step with the greatest force on the projectile, before anything had left. Its potential energy counts from the slab at rest and the projectile far away, and is a single point in each method on r²SCAN's structures. ", "fs": 26.1, "depth_Å": -2.13, "nearest_atom": "O", "distance_Å": 1.52, "r²SCAN_force_eV_per_Å": 25.3, "the_projectile's_kinetic_energy_eV": 5.22, "potential_energy_eV": {"r²SCAN": 13.51, "r²SCAN+rVV10": 13.27, "PBEsol": 12.83, "RPBE": 14.35}, "the_methods'_spread": "1.52 eV, which is 6% of the impact's energy"}, "starting_structure": {"about": "36 atoms at and beneath the first contact, relaxed in r²SCAN. All places are in Cartesian Å, with x and y from the aim, and z from the host's top. The line of flight crosses x = y = 0 at z = 1.19.", "cell": [[14.014, -2.697, 0.0], [-4.671, 13.485, 0.0], [0.0, 0.0, 23.8]], "atoms": ["O -0.09 -0.03 1.20", "O 2.24 1.32 1.20", "O 2.24 -1.38 1.20", "O -0.09 2.66 1.20", "O -0.09 -2.73 1.20", "O -2.43 1.32 1.20", "O -2.43 -1.38 1.20", "O 4.58 -0.03 1.20", "O 2.24 4.01 1.20", "O 2.24 -4.08 1.20", "O -2.43 4.01 1.20", "O -2.43 -4.08 1.20", "O -4.77 -0.03 1.20", "Ru 1.46 -0.03 0.00", "Ru -0.87 1.31 0.00", "Ru -0.87 -1.38 0.00", "Ru 1.46 2.66 0.00", "Ru 1.46 -2.73 0.00", "Ru -3.21 -0.03 0.00", "Ru 3.80 1.31 0.00", "Ru 3.80 -1.38 0.00", "Ru -0.87 4.01 0.00", "Ru -3.21 2.66 0.00", "Ru -0.87 -4.08 0.00", "Ru -3.21 -2.73 0.00", "Ru -0.09 -0.03 -2.21", "Ru 2.24 1.31 -2.21", "Ru 2.24 -1.38 -2.21", "Ru -0.09 2.66 -2.21", "Ru -0.09 -2.73 -2.21", "Ru -2.43 1.31 -2.21", "Ru -2.43 -1.38 -2.21", "Ru 4.58 -0.03 -2.21", "Ru 1.47 -0.04 -4.37", "Ru -0.87 1.31 -4.37", "Ru -0.87 -1.38 -4.37"]}, "notes_on_the_results": {"doubts": ["The run reached its limit of time at 702 fs, so more might yet have happened."]}, "run_times": ["r²SCAN relaxation in VASP (168 atoms): 18,063 s on 60 vCPUs (Intel Xeon).", "single points of a free atom or molecule in VASP, in several spin states (r²SCAN) (1 atoms): 32 s on 16 vCPUs (AMD EPYC).", "a leg of a r²SCAN trajectory in VASP, 10 runs (169 atoms): 2,578 to 26,752 s each on 60 vCPUs (AMD EPYC).", "single points in VASP (r²SCAN, r²SCAN+rVV10, PBEsol, RPBE), 2 runs (168 to 169 atoms): 4,312 to 4,513 s each on 60 vCPUs (Intel Xeon).", "single points of a free atom or molecule in VASP, in several spin states (r²SCAN, r²SCAN+rVV10, PBEsol, RPBE) (1 atoms): 54 s on 16 vCPUs (AMD EPYC).", "r²SCAN relaxation in VASP, after an impact (168 atoms): 6,092 s on 60 vCPUs (AMD EPYC).", "r²SCAN single point in VASP, with Bader's charges by critic2 (168 atoms): 4,195 s on 60 vCPUs (Intel Xeon)."]}